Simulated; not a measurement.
{"material": "Lu5Ge3", "space_group": "P6_3/mcm (193)", "method": "Plane-wave PAW DFT in our DFT code, on a perfect, fully ordered crystal, which may really be disordered, or stable only at another pressure or temperature. The main method, r²SCAN, relaxed it at 0 K within its space group, and searched its primitive cell for a lower electronic or magnetic state. Its Fermi surface is in r²SCAN, PBEsol, LAK (the meta-GGA of Lebeda, Aschebrock and Kümmel), HSE06 and r²SCAN with spin–orbit coupling, all from that structure and any moments, with no further search. Spin–orbit coupling is left out unless it's named. The interpolated bands were cut into sheets at a row of energies, for a thermal mean at 295 K, and Chambers's formula was summed over the electrons' semiclassical orbits on them, without magnetic breakdown. Except in any section on phonons, the scattering isn't calculated. Every state is assumed to have either the same mean free path λ or the same relaxation time, whose size then cancels from the weak-field Hall coefficient. In r²SCAN, PBEsol, LAK and HSE06 the sheets are the program's coarser ones, since the run with the usual ones failed. The Hall tensors for assumed scattering in r²SCAN, PBEsol, LAK and HSE06, at 295 K, and any bands' parts of them, come instead from further runs, in which our own code summed the weak-field limit of Chambers's formula over the sheets' triangles, with no orbits. Those sheets were cut at the usual accuracy, though in PBEsol and HSE06 without the program's optional refinement.", "definitions": "The Hall tensor R is that of E = (R B) × J, and is negative for electrons. Its mean is a third of its trace. The Hall density is 1/|eR|, from that mean, and counts the carriers only for a single round pocket. ρλ is the resistivity times an equal path, and its mean is that of the mean conductivity. The Hall mobility is the size of the mean R over the mean resistivity, so in an anisotropic metal it mixes directions. It's left out where the anisotropy is extreme, or puts it above the mobility for every choice of axes. The ballistic conductance is per area of the named plane. x lies along a, y in the plane of a and b, and z at right angles to both.", "tests": "Our tests, as shares of a Hall tensor's largest component (or of 0.5e-10 m³/C, if that is more), for assumed scattering: in the main method, finer meshes and sheets moved about 4,000 metals' tensors at 0 K by a median 0.3%, about one in 100 by over 10%, and the worst by 56%. Our own sum over the triangles stands in for the orbits where the usual sheets failed, where ρλ differs over tenfold between directions, or where the tensors at 0 and 295 K lie very far apart. In PBEsol, VASP with BoltzTraP2 repeated 131 cells of up to 8 atoms within a median 2.5% for equal paths and 5% for equal times, though a tenth were over about 20% off, and the worst 73%. The finer settings moved the mean transverse magnetoresistance at 100 T nm by a median 0.3% of itself and up to 20%, where it's over 0.001%. HSE06's k-mesh is twice as coarse as the others', and neither it nor the phonons' meshes were tested.", "lab_check": "Our Hall coefficients missed their lab check, which was fixed beforehand for equal paths. In 15 nonmagnetic compounds at room temperature, two of them silicides and none an aluminide, the main method's differed from the measured ones by a median 59%, with one sign wrong, and 5 of 14 elements' signs were wrong too. For equal times the compounds' differed by 57%, with no sign wrong. With the phonons' own scattering they differed by 39%, with no sign wrong, in the 14 that gave a value. Most of the measurements are of films or were read off figures, and three doubtful ones were left out. Other studies of three of our worst misses, which we looked for only afterwards, differ from those used by up to tenfold and lie nearer to ours, so these figures may overstate our errors up to twofold.", "series": ["The Ge–Lu system: Hall coefficients", "Crystals in P6_3/mcm with 6 Ge and 4+6 X in the primitive cell: Hall coefficients", "Crystals in P6_3/mcm with 4+6 Lu and 6 X in the primitive cell: Hall coefficients"], "doubts": ["Some of these results are doubtful; see the notes after them."], "with_the_phonons'_scattering": "Its phonons weren't calculated, so its stability is unchecked too.", "Hall_coefficient_at_295_K_for_assumed_scattering_1e-10_m3_C": {"r²SCAN": {"equal_mean_free_paths": {"field along a": -6.43, "field along c": -21.4, "mean": -11.4}, "equal_relaxation_times": {"field along a": -16.2, "field along c": -24.3, "mean": -18.9}}, "PBEsol": {"equal_mean_free_paths": {"field along a": -5.08, "field along c": -27.5, "mean": -12.6}, "equal_relaxation_times": {"field along a": -18.2, "field along c": -31.0, "mean": -22.5}}, "LAK": {"equal_mean_free_paths": {"field along a": -6.04, "field along c": -20.1, "mean": -10.7}, "equal_relaxation_times": {"field along a": -15.0, "field along c": -22.3, "mean": -17.4}}, "HSE06": {"equal_mean_free_paths": {"field along a": -6.6, "field along c": -21.9, "mean": -11.7}, "equal_relaxation_times": {"field along a": -14.8, "field along c": -25.1, "mean": -18.3}}, "r²SCAN with spin–orbit coupling": {"equal_mean_free_paths": {"field along a": -7.48, "field along c": -21.3, "mean": -12.1}, "equal_relaxation_times": {"field along a": -20.4, "field along c": -26.2, "mean": -22.3}}}, "its_mean_for_equal_paths": {"sign": "All 5 methods with a value have it negative, though they share that assumption.", "range_across_methods_1e-10_m3_C": 1.9, "as_percent_of_their_mean_size": 16.0}, "from_that_mean": {"r²SCAN": {"sign": "as of electrons", "Hall_density_1e22_per_cm3": 0.547, "Hall_density_per_atom": 0.124, "Hall_mobility_for_each_nm_of_path_cm2_V_s": 3.03}, "PBEsol": {"sign": "as of electrons", "Hall_density_1e22_per_cm3": 0.497, "Hall_density_per_atom": 0.113, "Hall_mobility_for_each_nm_of_path_cm2_V_s": 3.42}, "LAK": {"sign": "as of electrons", "Hall_density_1e22_per_cm3": 0.582, "Hall_density_per_atom": 0.132, "Hall_mobility_for_each_nm_of_path_cm2_V_s": 2.87}, "HSE06": {"sign": "as of electrons", "Hall_density_1e22_per_cm3": 0.533, "Hall_density_per_atom": 0.121, "Hall_mobility_for_each_nm_of_path_cm2_V_s": 3.1}, "r²SCAN with spin–orbit coupling": {"sign": "as of electrons", "Hall_density_1e22_per_cm3": 0.516, "Hall_density_per_atom": 0.117, "Hall_mobility_for_each_nm_of_path_cm2_V_s": 3.08}}, "by_band_in_r²SCAN_for_equal_paths": {"about": "The bands near the Fermi level, upwards in energy, but for those with next to no part. Two that a screw axis sticks together on a face of the zone count as one.", "bands": [{"percent_of_the_conductivity": 84.9, "part_of_the_mean_Hall_coefficient_1e-10_m3_C": -10.1}, {"percent_of_the_conductivity": 15.1, "part_of_the_mean_Hall_coefficient_1e-10_m3_C": -1.29}]}, "magnetoresistance": {"about": "The rise of the resistivity in a field, in % and to no finer than 0.001, for equal paths. It depends only on the field times the path. A mean is over fields and currents along x, y and z. These values have no lab check.", "transverse_mean": {"r²SCAN": {"100 T nm": 1.9, "1000 T nm": 42.0}, "PBEsol": {"100 T nm": 2.1, "1000 T nm": 41.0}, "LAK": {"100 T nm": 2.0, "1000 T nm": 44.0}, "HSE06": {"100 T nm": 1.9, "1000 T nm": 41.0}, "r²SCAN with spin–orbit coupling": {"100 T nm": 2.0, "1000 T nm": 46.0}}, "longitudinal_mean": {"r²SCAN": {"100 T nm": 0.77, "1000 T nm": 14.0}, "PBEsol": {"100 T nm": 0.88, "1000 T nm": 13.0}, "LAK": {"100 T nm": 0.77, "1000 T nm": 14.0}, "HSE06": {"100 T nm": 0.74, "1000 T nm": 14.0}, "r²SCAN with spin–orbit coupling": {"100 T nm": 0.73, "1000 T nm": 14.0}}, "in_r²SCAN_at_100_T_nm": {"field along x": {"current along x": 1.1, "current along y": 2.8, "current along z": 0.92}, "field along y": {"current along x": 2.8, "current along y": 1.1, "current along z": 0.93}, "field along z": {"current along x": 2.1, "current along y": 2.1, "current along z": 0.1}}}, "Fermi_surface": {"r²SCAN": {"rho_lambda_1e-16_ohm_m2": {"along a": 43.3, "along c": 29.8, "mean": 37.6}, "mean_speed_1e5_m_s": 3.19, "ballistic_conductance_1e15_S_m2": {"(0001)": 0.227, "(10-10)": 0.178, "(11-20)": 0.18, "(10-11)": 0.214}}, "PBEsol": {"rho_lambda_1e-16_ohm_m2": {"along a": 41.9, "along c": 29.4, "mean": 36.7}, "mean_speed_1e5_m_s": 3.15, "ballistic_conductance_1e15_S_m2": {"(0001)": 0.23, "(10-10)": 0.184, "(11-20)": 0.185, "(10-11)": 0.218}}, "LAK": {"rho_lambda_1e-16_ohm_m2": {"along a": 42.4, "along c": 30.2, "mean": 37.4}, "mean_speed_1e5_m_s": 3.26, "ballistic_conductance_1e15_S_m2": {"(0001)": 0.225, "(10-10)": 0.182, "(11-20)": 0.183, "(10-11)": 0.214}}, "HSE06": {"rho_lambda_1e-16_ohm_m2": {"along a": 43.7, "along c": 29.8, "mean": 37.8}, "mean_speed_1e5_m_s": 3.64, "ballistic_conductance_1e15_S_m2": {"(0001)": 0.227, "(10-10)": 0.177, "(11-20)": 0.179, "(10-11)": 0.213}}, "r²SCAN with spin–orbit coupling": {"rho_lambda_1e-16_ohm_m2": {"along a": 45.7, "along c": 30.7, "mean": 39.3}, "mean_speed_1e5_m_s": 3.06, "ballistic_conductance_1e15_S_m2": {"(0001)": 0.221, "(10-10)": 0.171, "(11-20)": 0.172, "(10-11)": 0.204}}}, "at_0_K": {"Hall_coefficient_1e-10_m3_C": {"r²SCAN": {"equal_mean_free_paths": {"field along a": -6.06, "field along c": -30.0, "mean": -14.0}, "equal_relaxation_times": {"field along a": -15.1, "field along c": -28.2, "mean": -19.5}}}, "largest_change_of_a_component_with_finer_meshes_and_sheets_in_r²SCAN": {"equal_mean_free_paths": {"1e-10_m3_C": 0.1, "percent_of_the_largest_component": 0.3}, "equal_relaxation_times": {"1e-10_m3_C": 0.085, "percent_of_the_largest_component": 0.3}}}, "copper_calculated_likewise": {"Hall_coefficient_at_295_K_1e-10_m3_C": {"with_the_phonons'_scattering": {"r²SCAN": -0.399, "PBEsol": -0.389, "RPBE": -0.477}, "equal_mean_free_paths": {"r²SCAN": -0.357, "PBEsol": -0.358, "LAK": -0.35, "HSE06": -0.375}, "equal_relaxation_times": {"r²SCAN": -0.452, "PBEsol": -0.453, "LAK": -0.444, "HSE06": -0.472}}, "transverse_magnetoresistance_at_100_T_nm_percent": {"r²SCAN": 0.027, "PBEsol": 0.027, "LAK": 0.027, "HSE06": 0.028}}, "structure_in_r²SCAN": {"conventional_cell": {"lengths_A": [8.2418, 8.2418, 6.1902], "angles_deg": [90.0, 90.0, 120.0]}, "primitive_vectors_A": [[8.2418, 0.0, 0.0], [-4.1209, 7.1376, 0.0], [0.0, 0.0, 6.1902]], "fractional_sites": [["Lu", 0.3333, 0.6667, 0.0], ["Lu", 0.6667, 0.3333, 0.5], ["Lu", 0.6667, 0.3333, 0.0], ["Lu", 0.3333, 0.6667, 0.5], ["Lu", 0.2412, 0.0, 0.25], ["Lu", 0.0, 0.2412, 0.25], ["Lu", 0.7588, 0.7588, 0.25], ["Lu", 0.7588, 0.0, 0.75], ["Lu", 0.0, 0.7588, 0.75], ["Lu", 0.2412, 0.2412, 0.75], ["Ge", 0.6064, 0.0, 0.25], ["Ge", 0.0, 0.6064, 0.25], ["Ge", 0.3936, 0.3936, 0.25], ["Ge", 0.3936, 0.0, 0.75], ["Ge", 0.0, 0.3936, 0.75], ["Ge", 0.6064, 0.6064, 0.75]]}, "notes_on_the_results": {"doubts": ["In HSE06 the program warned of a possible lower state, with a gap or unpaired spins, though true metals can get that warning too. None was searched for."]}, "run_times": ["r²SCAN relaxation of the crystal, with a search for lower electronic states, in our DFT code (16 atoms): 256 s on 32 vCPUs (AMD EPYC 9755).", "r²SCAN Fermi sheets at 295 K, with their orbits in a magnetic field, in our DFT code, in which at least one calculation stopped for want of memory: 128 s on 16 vCPUs (AMD EPYC).", "r²SCAN Fermi sheets at 295 K, with their orbits in a magnetic field, in our DFT code (16 atoms): 81 s on 16 vCPUs (Intel Xeon).", "r²SCAN Fermi sheets at 0 K, with their orbits in a magnetic field, in our DFT code, 2 runs (16 atoms): 78 to 84 s each on 16 vCPUs (Intel Xeon).", "PBEsol Fermi sheets at 295 K, with their orbits in a magnetic field, in our DFT code, in which at least one calculation stopped for want of memory: 188 s on 16 vCPUs (Intel Xeon).", "PBEsol Fermi sheets at 295 K, with their orbits in a magnetic field, in our DFT code (16 atoms): 349 s on 16 vCPUs (Intel Xeon).", "LAK Fermi sheets at 295 K, with their orbits in a magnetic field, in our DFT code, in which at least one calculation stopped for want of memory: 138 s on 16 vCPUs (AMD EPYC).", "LAK Fermi sheets at 295 K, with their orbits in a magnetic field, in our DFT code (16 atoms): 65 s on 16 vCPUs (AMD EPYC).", "HSE06 Fermi sheets at 295 K, with their orbits in a magnetic field, in our DFT code, in which at least one calculation stopped for want of memory: 259 s on 16 vCPUs (AMD EPYC).", "HSE06 Fermi sheets at 295 K, with their orbits in a magnetic field, in our DFT code (16 atoms): 266 s on 16 vCPUs (Intel Xeon).", "r²SCAN with spin–orbit coupling Fermi sheets at 295 K, with their orbits in a magnetic field, in our DFT code (16 atoms): 304 s on 16 vCPUs (AMD EPYC).", "r²SCAN Fermi sheets at 295 K, for the sum over their triangles, in our DFT code (16 atoms): 457 s on 16 vCPUs (AMD EPYC 9755).", "PBEsol Fermi sheets at 295 K, for the sum over their triangles, in our DFT code (16 atoms): 50 s on 16 vCPUs (Intel Xeon).", "LAK Fermi sheets at 295 K, for the sum over their triangles, in our DFT code (16 atoms): 43 s on 16 vCPUs (AMD EPYC).", "LAK Fermi sheets at 295 K, for the sum over their triangles, in our DFT code, in which at least one calculation stopped for want of memory (16 atoms): 233 s on 16 vCPUs (AMD EPYC).", "LAK Fermi sheets at 295 K, for the sum over their triangles, in our DFT code (16 atoms): 195 s on 32 vCPUs (AMD EPYC).", "HSE06 Fermi sheets at 295 K, for the sum over their triangles, in our DFT code (16 atoms): 192 s on 16 vCPUs (Intel Xeon)."]}